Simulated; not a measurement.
{"formula": "Mg2ZnGa5", "space_group": "Pbam", "property": "electric field gradients and quadrupole couplings", "method": {"name": "r²SCAN", "program": "dft", "known_error": "In our tests on 74 crystals, 83 quadrupole couplings of various elements lay typically 10% from the measured ones, and within 25% four times in five, though small ones can be far off."}, "notes": ["The gradients are for atoms at rest. Vzz is the tensor's principal value of largest size. A coupling is the size of eQVzz/h, for the isotope's tabulated quadrupole moment Q (Stone, IAEA, INDC(NDS)-0833, 2021). A site's number counts its element's sites in the structure's order."], "caution": "Some of these results are doubtful; see the notes after them.", "values": {"sites": {"Mg": {"Vzz_1e21_V_per_m2": 0.04, "asymmetry": 0.44, "isotope": "25Mg", "quadrupole_coupling_size_MHz": 0.214, "highest_NQR_line_MHz": 0.062}, "Zn": {"Vzz_1e21_V_per_m2": 0.52, "asymmetry": 0.2, "isotope": "67Zn", "quadrupole_coupling_size_MHz": 1.54, "highest_NQR_line_MHz": 0.46}, "Ga1": {"Vzz_1e21_V_per_m2": 2.95, "asymmetry": 0.05, "Vzz_axis": "at 81° to its shortest bond (to Mg)", "isotope": "69Ga", "quadrupole_coupling_size_MHz": 12.2, "highest_NQR_line_MHz": 6.1}, "Ga2": {"Vzz_1e21_V_per_m2": 2.31, "asymmetry": 0.34, "Vzz_axis": "along c", "isotope": "69Ga", "quadrupole_coupling_size_MHz": 9.55, "highest_NQR_line_MHz": 4.86}, "Ga3": {"Vzz_1e21_V_per_m2": 2.43, "asymmetry": 0.29, "Vzz_axis": "at 50° to its shortest bond (to Zn)", "isotope": "69Ga", "quadrupole_coupling_size_MHz": 10.0, "highest_NQR_line_MHz": 5.1}}}, "structure": {"cell": {"a": 5.812, "b": 11.597, "c": 4.11}, "sites": [["Mg", "4g", 0.2446, 0.3739, 0], ["Zn", "2b", 0, 0, 0.5], ["Ga", "2d", 0, 0.5, 0.5], ["Ga", "4g", 0.243, 0.1215, 0], ["Ga", "4h", 0.0029, 0.2448, 0.5]], "relaxed_in": "r²SCAN", "starting_structure": "a calculated one from the Alexandria database"}, "ground_state": {"method": "r²SCAN", "program": "dft", "energy_above_hull_meV_per_atom": 78, "magnetic_order": "none"}, "notes_on_the_results": {"notes": ["At Ga1, a coarser mesh of k-points changes the gradient by 7%.", "At Ga2, a coarser mesh of k-points changes the gradient by 10%.", "At Ga3, a coarser mesh of k-points changes the gradient by 9%.", "By Löwdin's projections, Ga1's p orbital along the axis of Vzz holds 0.66 electrons, and the two across it 0.88 each on average; Ga2's p orbital along the axis of Vzz holds 0.72 electrons, and the two across it 0.87 each on average; Ga3's p orbital along the axis of Vzz holds 0.66 electrons, and the two across it 0.85 each on average. These counts move charge from anions to cations, so they compare only between sites with like neighbours, and to about 0.03 electron. In our tests such counts followed large changes of a gradient, but not always those of about 10%.", "At Mg and Zn, a coarser mesh of k-points may change the gradient by up to a quarter, or by 0.04 × 10²¹ V/m² where it is small."]}, "run_times": {"this_property": ["r²SCAN single point with electric field gradients, 2 runs (16 atoms): 13 s (324 k-points) and 28 s (704 k-points) on 16 vCPUs (AMD EPYC).", "r²SCAN single point (16 atoms, 324 k-points): 19 s on 16 vCPUs (AMD EPYC).", "Together these used 16 vCPU-minutes."]}}